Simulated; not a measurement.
{"material": "amorphous SiO₂/largely crystalline HfO₂ with an oxide layer of 75% Ba and 25% B", "family": "dipole layers between amorphous silica and largely crystalline hafnia", "design": {"dopant": "B", "codopant": "Ba", "share": 75}, "added_cations_1e14_per_cm2": {"B": 1.81, "Ba": 5.44}, "method": "Learned potentials made this structure. NEP89 quenched the two films, and PET-MAD relaxed them, and then, with every mass set to 25 u, melted the middle of the stack at 5000 K, held it at 3200 K for 4.5 ps, cooled it to 1400 K in 9 ps and then to 100 K, and relaxed it. r²SCAN at 500 eV (PAW, Γ point, dipole correction) then relaxed it for up to 12 steps, towards 0.12 eV/Å. Atoms tagged 0 stayed where the potentials put them, and those tagged 2 moved as one body. The undoped stacks' and crystalline oxides' values were calculated beforehand in the DFT code, with the same PAW files. A threshold shift is the vacuum step of a blank, which is the same stack with a layer of HfO₂, less this stack's.", "check_against_measurements": "This method missed its check: for six elements, differences between mean shifts were 0.32 V off, where 0.25 was allowed and predicting no change gives 0.44. That supports a large change's direction, and not its size. The other quantities are unchecked. No measured shift was compared for B. No measured shift was compared for Ba.", "limits": "There is no silicon channel, gate metal or fixed charge, and the layer was put at the interface by hand. The potentials have no explicit long-range electrostatics. PET-MAD's energies favour large dipoles more than r²SCAN's do, so it probably exaggerates differences between layers. The slab's free faces can set its gap. The melt's height is fixed by an assumed volume for each oxide, which the added thickness mostly repeats.", "note": "This is one small glass. Its step scatters from glass to glass by 0.6 to 1.2 V, depending on the layer, so only the mean of many is a prediction. A state's shares are as the DFT code divides it among the atoms, and another division would give other shares.", "zero_of_the_shifts": "The blank only adds HfO₂ to HfO₂, which should shift nothing, yet its vacuum step lies 0.26 ± 0.05 V from that of the stack with no layer, for an unknown cause. So the zero of these shifts is unsure by about that much, and those from the blank were mostly more negative than the measured ones.", "threshold_shift_of_all_cells_V": {"mean": -1.201, "standard_error": 0.093, "cells": 127, "mean_from_the_stack_with_no_layer": -0.94}, "r2SCAN": {"vacuum_step_hafnia_less_silica_eV": -1.308, "slab_gap_eV": 3.782, "highest_filled_state_shares": {"Si": 0.0, "O": 0.94, "Hf": 0.01, "B": 0.03, "Ba": 0.02}, "lowest_empty_state_shares": {"Si": 0.0, "O": 0.39, "Hf": 0.61, "B": 0.0, "Ba": 0.0}, "threshold_shift_V": -0.319, "largest_force_left_eV_per_angstrom": 0.104, "dopants": {"B": {"effective_coordination_number": 2.9, "oxygen_bond_angstrom": 1.371, "share_of_its_oxygens_on_Si": 0.2, "share_of_its_oxygens_on_Hf": 0.4}, "Ba": {"effective_coordination_number": 5.4, "oxygen_bond_angstrom": 2.728, "share_of_its_oxygens_on_Si": 0.6, "share_of_its_oxygens_on_Hf": 0.4}}, "Si_O_Si_bridges": 44, "oxygens_on_one_Si": 9, "O_O_bonds": 0}, "structure_from_the_learned_potentials": {"cell_angstrom": [10.5, 10.5, 30.0], "elements": "Si Si O O Si O O Si O Si Si Si O O O O Si Si O O O O Si O O O O O Si O Si O O O O O Si O Si O Si O O O O O O O O O Si O Si Si Si Si O Si O O O O O Si Si O O O O O O Si O O O O O O Hf O O O O O Hf O O Hf O Hf O O Hf O O O Hf Hf O Hf Hf O O Hf O O O O Hf Hf O Hf Hf Hf O O O O Hf O O O O O O O Hf O Hf Hf O O Hf O O O O Hf Hf Hf O Hf O O O B O O O Ba O B O O Ba Ba O O Ba Ba Ba", "tags": "10011110111001011101001010100101101010011100011111101000111000010011101011221221211222222111112112122221121222212121111222111111212221212121112211111111111111111", "positions_angstrom": [[0.214, 5.052, 13.649], [10.06, 7.42, 6.578], [2.42, 7.739, 7.716], [3.957, 8.273, 10.034], [1.236, 9.309, 16.142], [0.621, 3.53, 9.71], [6.531, 3.747, 11.057], [6.4, 3.985, 7.124], [5.708, 0.026, 11.085], [5.228, 10.303, 12.652], [8.891, 1.434, 12.139], [7.18, 6.887, 6.271], [9.618, 8.591, 7.629], [6.49, 9.729, 13.565], [2.889, 2.609, 8.64], [0.478, 9.331, 9.926], [10.12, 4.048, 10.892], [7.273, 4.657, 9.908], [6.654, 5.325, 6.181], [8.827, 4.838, 10.348], [2.307, 5.9, 5.92], [6.117, 7.909, 5.541], [5.14, 4.939, 11.266], [0.992, 3.598, 7.114], [4.024, 4.156, 10.312], [8.722, 7.001, 5.712], [0.824, 8.629, 12.517], [6.251, 1.048, 8.688], [8.091, 9.01, 7.994], [4.778, 4.355, 12.749], [3.432, 8.661, 8.566], [10.468, 9.151, 15.017], [1.784, 0.44, 11.028], [0.709, 1.144, 8.561], [1.623, 4.461, 14.103], [4.889, 4.062, 7.693], [10.275, 8.211, 13.712], [2.571, 5.163, 8.394], [4.986, 8.916, 6.166], [4.234, 8.971, 12.49], [1.484, 0.026, 9.416], [0.86, 8.084, 17.193], [0.806, 8.001, 5.673], [0.138, 6.085, 7.338], [6.625, 2.439, 6.543], [8.707, 8.173, 13.264], [7.938, 1.277, 10.821], [9.368, 4.552, 14.361], [9.825, 2.718, 11.763], [6.127, 5.819, 10.121], [4.795, 7.884, 11.377], [2.778, 10.134, 8.559], [0.588, 9.843, 11.487], [1.266, 2.675, 8.449], [3.678, 4.028, 8.76], [6.469, 0.862, 7.063], [4.275, 6.408, 11.696], [7.078, 8.245, 13.255], [0.281, 6.706, 14.087], [7.447, 4.266, 8.323], [7.717, 10.283, 7.007], [4.834, 8.659, 7.772], [3.55, 8.438, 5.479], [6.896, 0.347, 10.024], [1.484, 5.181, 7.169], [7.299, 7.582, 7.757], [9.866, 0.129, 12.124], [7.727, 9.53, 9.493], [8.267, 1.596, 13.574], [5.354, 0.035, 6.138], [6.424, 7.865, 11.798], [2.321, 7.546, 6.101], [2.763, 9.534, 18.794], [0.322, 9.858, 19.671], [3.655, 4.306, 24.47], [6.1, 7.8, 24.518], [8.145, 0.784, 20.704], [6.42, 6.048, 22.705], [7.537, 0.8, 22.985], [6.686, 4.398, 16.888], [3.699, 6.045, 22.509], [10.176, 7.482, 19.962], [2.246, 6.038, 18.966], [8.954, 9.548, 22.509], [7.537, 4.3, 22.991], [8.908, 7.801, 24.466], [3.654, 0.801, 24.46], [2.288, 7.798, 22.987], [6.095, 0.796, 24.51], [1.278, 4.115, 19.009], [5.374, 2.509, 18.767], [7.818, 6.063, 18.815], [9.045, 9.362, 20.375], [5.204, 5.865, 15.745], [8.901, 0.802, 24.462], [5.047, 7.794, 20.468], [1.44, 7.965, 19.132], [10.202, 6.048, 24.094], [0.162, 4.378, 17.478], [2.288, 4.3, 22.992], [4.953, 9.546, 24.089], [6.419, 2.55, 22.703], [1.174, 9.549, 22.707], [6.437, 4.287, 18.958], [0.157, 2.148, 19.308], [6.099, 4.295, 24.521], [7.892, 9.385, 18.814], [8.947, 2.554, 22.509], [4.95, 6.047, 24.097], [2.285, 0.8, 22.99], [3.698, 2.556, 22.511], [8.933, 6.006, 20.447], [7.54, 7.798, 22.991], [4.004, 2.532, 20.35], [1.169, 6.048, 22.7], [2.58, 0.815, 20.778], [7.935, 2.692, 18.813], [7.743, 7.761, 20.871], [9.084, 2.696, 20.394], [8.906, 4.306, 24.467], [3.701, 9.546, 22.505], [1.168, 2.549, 22.7], [5.181, 0.809, 20.606], [2.549, 7.842, 20.87], [2.55, 4.23, 20.84], [10.259, 4.477, 20.341], [1.56, 0.752, 18.898], [5.39, 9.618, 18.696], [10.2, 9.548, 24.096], [3.868, 6.004, 20.334], [0.85, 7.796, 24.517], [0.844, 0.8, 24.519], [4.95, 2.549, 24.096], [5.049, 4.298, 20.548], [0.848, 4.296, 24.517], [5.212, 6.011, 18.746], [3.657, 7.799, 24.459], [4.083, 9.606, 20.372], [10.199, 2.549, 24.094], [6.398, 7.788, 18.874], [6.554, 7.601, 16.786], [6.669, 0.798, 18.88], [6.424, 9.547, 22.697], [8.947, 6.05, 22.509], [1.028, 0.277, 16.925], [6.115, 6.926, 15.725], [0.307, 5.043, 11.974], [2.656, 9.132, 15.463], [6.929, 0.929, 16.982], [9.164, 2.017, 16.32], [7.713, 4.29, 20.839], [5.494, 4.515, 16.183], [4.575, 1.05, 13.365], [4.797, 3.497, 15.71], [9.288, 6.233, 16.525], [4.546, 0.846, 16.042], [2.658, 2.538, 18.709], [6.559, 7.195, 14.408], [2.825, 2.799, 12.477], [6.876, 3.645, 13.798], [3.178, 6.594, 14.176]]}, "structure_after_r2SCAN": {"cell_angstrom": [10.5, 10.5, 30.0], "elements": "Si Si O O Si O O Si O Si Si Si O O O O Si Si O O O O Si O O O O O Si O Si O O O O O Si O Si O Si O O O O O O O O O Si O Si Si Si Si O Si O O O O O Si Si O O O O O O Si O O O O O O Hf O O O O O Hf O O Hf O Hf O O Hf O O O Hf Hf O Hf Hf O O Hf O O O O Hf Hf O Hf Hf Hf O O O O Hf O O O O O O O Hf O Hf Hf O O Hf O O O O Hf Hf Hf O Hf O O O B O O O Ba O B O O Ba Ba O O Ba Ba Ba", "tags": "10011110111001011101001010100101101010011100011111101000111000010011101011221221211222222111112112122221121222212121111222111111212221212121112211111111111111111", "positions_angstrom": [[0.286, 4.888, 13.566], [10.06, 7.42, 6.578], [2.42, 7.739, 7.716], [3.951, 8.24, 10.026], [1.41, 8.886, 15.974], [0.607, 3.521, 9.67], [6.433, 3.58, 10.972], [6.4, 3.985, 7.124], [5.749, 0.027, 11.085], [5.305, 10.224, 12.646], [8.974, 1.302, 12.083], [7.18, 6.887, 6.271], [9.618, 8.591, 7.629], [6.58, 9.621, 13.522], [2.889, 2.609, 8.64], [0.493, 9.255, 9.833], [10.142, 3.922, 10.899], [7.254, 4.528, 9.928], [6.654, 5.325, 6.181], [8.784, 4.646, 10.444], [2.307, 5.9, 5.92], [6.117, 7.909, 5.541], [5.128, 4.888, 11.261], [0.992, 3.598, 7.114], [3.986, 4.154, 10.314], [8.722, 7.001, 5.712], [0.834, 8.449, 12.402], [6.251, 1.048, 8.688], [8.091, 9.01, 7.994], [4.807, 4.312, 12.752], [3.432, 8.661, 8.566], [10.58, 8.934, 14.925], [1.766, 0.338, 11.017], [0.709, 1.144, 8.561], [1.673, 4.267, 14.046], [4.889, 4.062, 7.693], [10.324, 8.005, 13.62], [2.571, 5.163, 8.394], [4.986, 8.916, 6.166], [4.279, 8.934, 12.471], [1.468, -0.001, 9.393], [1.096, 7.591, 16.966], [0.806, 8.001, 5.673], [0.138, 6.085, 7.338], [6.625, 2.439, 6.543], [8.75, 7.997, 13.193], [7.996, 1.269, 10.777], [9.423, 4.37, 14.226], [9.971, 2.55, 11.746], [6.18, 5.742, 10.187], [4.795, 7.834, 11.362], [2.778, 10.134, 8.559], [0.594, 9.687, 11.414], [1.266, 2.675, 8.449], [3.678, 4.028, 8.76], [6.469, 0.862, 7.063], [4.276, 6.359, 11.68], [7.124, 8.126, 13.183], [0.344, 6.521, 14.018], [7.447, 4.266, 8.323], [7.717, 10.283, 7.007], [4.834, 8.659, 7.772], [3.55, 8.438, 5.479], [6.916, 0.347, 10.014], [1.484, 5.181, 7.169], [7.299, 7.582, 7.757], [9.846, -0.063, 12.04], [7.732, 9.524, 9.487], [8.371, 1.44, 13.53], [5.354, 0.035, 6.138], [6.436, 7.817, 11.725], [2.321, 7.546, 6.101], [3.043, 8.879, 18.599], [0.63, 9.149, 19.546], [3.942, 3.609, 24.271], [6.387, 7.103, 24.319], [8.426, 0.094, 20.505], [6.707, 5.351, 22.507], [7.824, 0.104, 22.786], [6.822, 3.792, 16.702], [3.986, 5.348, 22.31], [10.399, 6.772, 19.598], [2.492, 5.37, 18.729], [9.24, 8.851, 22.31], [7.824, 3.602, 22.793], [9.194, 7.104, 24.267], [3.94, 0.104, 24.262], [2.575, 7.1, 22.788], [6.382, 0.099, 24.312], [1.534, 3.432, 18.783], [5.624, 1.812, 18.571], [8.056, 5.336, 18.656], [9.327, 8.672, 20.171], [5.517, 5.448, 15.566], [9.188, 0.106, 24.263], [5.314, 7.088, 20.329], [1.709, 7.309, 18.896], [10.488, 5.351, 23.896], [0.387, 3.69, 17.292], [2.575, 3.603, 22.793], [5.24, 8.849, 23.89], [6.706, 1.854, 22.504], [1.46, 8.852, 22.508], [6.689, 3.6, 18.76], [0.438, 1.479, 19.182], [6.386, 3.598, 24.322], [8.19, 8.718, 18.614], [9.234, 1.857, 22.31], [5.237, 5.35, 23.898], [2.572, 0.103, 22.791], [3.985, 1.859, 22.312], [9.217, 5.307, 20.253], [7.827, 7.101, 22.792], [4.275, 1.851, 20.156], [1.456, 5.351, 22.501], [2.868, 0.137, 20.611], [8.193, 2.025, 18.606], [8.026, 7.074, 20.664], [9.334, 2.014, 20.196], [9.192, 3.609, 24.268], [3.988, 8.849, 22.306], [1.455, 1.852, 22.501], [5.454, 0.122, 20.413], [2.794, 7.149, 20.652], [2.824, 3.55, 20.632], [10.53, 3.797, 20.137], [1.819, 0.093, 18.772], [5.675, 8.891, 18.557], [10.487, 8.851, 23.897], [4.106, 5.325, 20.121], [1.137, 7.099, 24.318], [1.131, 0.103, 24.32], [5.237, 1.852, 23.897], [5.318, 3.627, 20.331], [1.135, 3.599, 24.318], [5.448, 5.364, 18.542], [3.944, 7.102, 24.261], [4.354, 8.911, 20.186], [10.486, 1.852, 23.895], [6.685, 7.09, 18.755], [6.985, 7.008, 16.662], [6.935, 0.079, 18.689], [6.711, 8.85, 22.499], [9.234, 5.354, 22.31], [1.256, -0.205, 16.824], [6.388, 6.53, 15.575], [0.371, 4.94, 11.911], [2.805, 8.746, 15.248], [7.099, 0.269, 16.806], [9.317, 1.455, 16.101], [7.984, 3.601, 20.652], [5.606, 4.106, 16.097], [4.681, 0.965, 13.398], [4.725, 3.214, 15.698], [9.567, 5.738, 16.483], [4.628, 0.617, 16.043], [2.937, 1.85, 18.506], [6.558, 7.053, 14.284], [2.912, 2.633, 12.477], [6.932, 3.463, 13.686], [3.354, 6.293, 14.222]]}, "run_times": ["melt and quench of 2 cells with the learned potential PET-MAD, 64 runs (161 atoms): 2,412 to 5,776 s each on 4 vCPUs (AMD EPYC, Intel Xeon).", "r²SCAN relaxation, 127 runs (161 atoms): 145 to 1,361 s each on 16 vCPUs (AMD EPYC, Intel Xeon).", "HSE06 single point, 4 runs (161 atoms): 415 to 1,049 s each on 16 vCPUs (AMD EPYC, Intel Xeon)."]}